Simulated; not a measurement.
{"formula": "K2Pb(OH)6", "space_group": "R-3", "property": "point defect", "of": {"defect": "Ba on K's site"}, "method": {"name": "HSE06 supercell at one k-point, with the atoms held where r²SCAN left them after a search in PBEsol, and corrected for its size", "program": "VASP 6.6.1, with our DFT code for the band gap and the permittivities, and pydefect 0.10.1 for the correction"}, "notes": ["Charges from +1 to −1 were calculated, in a supercell of 105 atoms whose images lie 11.0 Å apart. There, at one mean-value k-point, away from Γ, VASP relaxed eleven defect structures with PBEsol, and then, with r²SCAN, the best at each charge that the defect held. A relaxation stops, often at its first step in the second functional, once it is predicted to gain under 4 meV more in the first or 8 meV in the second, and that gain is counted. One that runs out of steps may have up to 50 meV left. The size correction (after Kumagai and Oba) uses a static permittivity of 7.0 to 7.9 by axis.", "VASP then ran HSE06 on three of the defect's structures and on the perfect cell, with the atoms held. Those are the states that were stable in r²SCAN or might become so, and the hybrid hasn't tested any other charge. The valence-band top is the perfect cell's highest level, moved by r²SCAN's step from its k-point to the true top, and the gap of 3.8 eV is HSE06's by our DFT code. These values leave out spin–orbit coupling, which hardly changes the ground state's gap.", "This Ba has its usual valence at a charge of +1, so at −1 the last electrons may be trapped on the host's atoms beside it. Only the nearest neighbours are listed, so longer bonds may be left out.", "In such a compound of Pb, HSE06's gap may be too wide as well as too narrow, and the levels' depths err with it.", "The remaining notes are on the crystal's structure and ground state.", "The gap in r²SCAN is typically 20 to 30% too narrow, by our tests."], "caution": "Some of these results are doubtful; see the notes after them.", "structure": {"cell": {"a": 6.641, "c": 12.839}, "sites": [["K", "6c", 0, 0, 0.2875], ["Pb", "3a", 0, 0, 0], ["O", "18f", 0.0293, 0.4472, 0.762], ["H", "18f", 0.0018, 0.449, 0.1953]], "relaxed_in": "r²SCAN", "starting_structure": "a calculated one from the Materials Project"}, "values": {"host_band_gap_eV": 3.79, "stable_charges": null, "transition_levels": [{"charges": "+1/-1", "above_valence_band_eV": null, "below_conduction_band_eV": null}]}, "ground_state": {"method": "r²SCAN", "program": "our DFT code", "energy_above_hull_meV_per_atom": 0, "magnetic_order": "none"}, "notes_on_the_results": {"notes": ["As the Fermi level rises through the gap, the defect's charge seems to go from +1 to −1. (+1/−1) isn't settled: at a charge of 0, the study in r²SCAN, with self-interaction taken out, traps its electron, and the hybrid binds it less than that study does, and by under 0.6 eV if at all, on a structure from that study. Whatever that state's energy, the charges +1 and −1 cross 3.28 eV above the valence-band top and 0.52 eV below the conduction-band bottom, so the donor level is at least that deep. The charge of −1 may not be stable at all, since the state at a charge of 0 may lie lower.", "Counting from the valence-band top, the study from r²SCAN's energies, in the same gap, has (+1/0) at 2.73 eV; (0/−1) unsettled at 3.66 eV. That study's energy at a charge of 0 isn't plain r²SCAN's, whose self-interaction tends to spread a carrier. The trapped electron's energy is taken from its orbital, as calculated in the same structure without that carrier. Not all of that study's levels are settled.", "At a charge of +1, it has 9 O at 2.78 to 2.95 Å, 12 H at 2.79 to 3.71 Å and 1 Pb at 3.70 Å, where K had 12 H at 2.74 to 3.65 Å, 9 O at 2.80 to 3.06 Å and 1 Pb at 3.69 Å. At a charge of −1, it has 12 H at 2.81 to 3.81 Å, 9 O at 2.84 to 2.91 Å and 1 Pb at 3.59 Å, where K had 12 H at 2.74 to 3.65 Å, 9 O at 2.80 to 3.06 Å and 1 Pb at 3.69 Å.", "At a charge of −1, HSE06 leaves a force of 0.9 eV/Å, net of any in the perfect cell, on an atom, so that state might gain up to some tenths of an eV by relaxing. With self-interaction taken out, the study in r²SCAN traps an electron 1.06 eV from the conduction-band bottom, at a charge of 0. Methods can differ by half an eV or more on such a carrier, even on one structure.", "These further numbers aren't settled. A state at a charge of 0 isn't counted, since a carrier is bound less than in r²SCAN with its self-interaction taken out. If it is counted, then by HSE06's own states, at +1, 0 and −1, the metastable (+1/0) lies 0.29 eV below the conduction-band bottom."], "on_the_method": {"known_error": "Twenty donors' levels were 0.13 eV from measured ones on average, but the eight deeper than 0.1 eV were 0.3 off and the worst 1.2."}}, "run_times": {"this_property": ["Our DFT code, r²SCAN single point (15 atoms, 4×4×4 k-mesh): 5 s on 4 vCPUs (Intel Xeon).", "Our DFT code, HSE06 single point (15 atoms, 4×4×4 k-mesh): 23 s on 16 vCPUs (Intel Xeon).", "Our DFT code, r²SCAN single point with band energies (15 atoms, 5×5×5 k-mesh, bands at 4 k-points): 9 s on 4 vCPUs (Intel Xeon).", "Our DFT code, r²SCAN DFPT Γ-point phonons, permittivity and Born charges with their ground state (15 atoms, 80 k-points, further k-points of its own for the field's response): 22 s on 16 vCPUs (AMD EPYC).", "pydefect, finite-size charge corrections, 19 runs: 2 to 4 s each on 4 vCPUs, summing to 56 s.", "Its runs, timed or not, include those on the perfect crystal, and the semilocal search for the defect's structures."]}}